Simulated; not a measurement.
{"formula": "HfCu3Si2", "space_group": "C2/m", "property": "Bader charges", "method": {"name": "r²SCAN, with Bader's analysis of the density", "program": "our DFT code", "known_error": "In our tests on over 100 crystals, our DFT code's and VASP's mean charges of an element differed by 0.01 e in the median, and by about 0.3 e at most, in perchlorates, where our DFT code's match a calculation with all the electrons."}, "notes": ["Sites are numbered by element in the order of the structure's list, and are given only where an element's atoms differ by 0.05 e or more.", "A Bader charge is not an oxidation state: in a salt it's usually smaller, and in an alloy it also counts how the atoms share the space.", "Our own script averages the atoms' charges, and gives any maximum of the density on a bond between two like atoms of a non-metal or metalloid to those atoms.", "Electrons between the atoms, as in an electride, count as an atom's unless the density has a maximum there.", "The values leave out spin–orbit coupling."], "structure": {"cell": {"a": 14.036, "b": 3.765, "c": 7.031, "beta": 116.9}, "sites": [["Hf", "4i", 0.1434, 0, 0.0634], ["Cu", "4i", 0.0431, 0, 0.3798], ["Cu", "4i", 0.3125, 0, 0.5384], ["Cu", "4i", 0.3949, 0, 0.2932], ["Si", "4i", 0.2021, 0, 0.7142], ["Si", "4i", 0.4805, 0, 0.827]], "relaxed_in": "r²SCAN", "starting_structure": "a calculated one from the Alexandria database"}, "values": {"mean_charges_e": {"Hf": 1.66, "Cu": -0.22, "Si": -0.5}, "charges_of_unlike_sites_e": {"Cu1": -0.18, "Cu2": -0.16, "Cu3": -0.32, "Si1": -0.53, "Si2": -0.47}, "mean_basin_volumes_Å3": {"Hf": 14.2, "Cu": 12.4, "Si": 15.7}}, "ground_state": {"method": "r²SCAN", "program": "our DFT code", "energy_above_hull_meV_per_atom": 43, "magnetic_order": "none"}, "run_times": {"this_property": ["Our DFT code, r²SCAN single point with Bader charges (12 atoms, 540 k-points): 37 s on 16 vCPUs (Intel Xeon)."]}}